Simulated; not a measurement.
{"title": "First ligand exchange, on hydroxylated monoclinic ZrO₂(-111), with 4.5 bridging OH per nm²: SiH₃(NiPr₂) binds at O–H and loses NiPr₂ as HNiPr₂", "sort": "first ligand exchange", "process": "Steps of this sort occur in a precursor's half-cycle of atomic layer deposition. These molecules and this surface are one of many combinations that were calculated for comparison, and need not be a working process.", "equation": "O–H* + SiH₃(NiPr₂) → O–SiH₃* + HNiPr₂", "notation": "A star marks what is bound to the surface. NiPr₂ is diisopropylamido.", "surface": "hydroxylated monoclinic ZrO₂(-111), with 4.5 bridging OH per nm²", "molecules": ["SiH₃(NiPr₂), (diisopropylamino)silane (DIPAS)", "HNiPr₂, diisopropylamine"], "series": [{"series": "on several surfaces: SiH₃(NiPr₂) binds at X–H and loses NiPr₂ as HNiPr₂", "what_changes": "the surface", "here": "hydroxylated monoclinic ZrO₂(-111), with 4.5 bridging OH per nm²"}], "method": {"slab": "The slab was cut from the bulk crystal, with 3 trilayers, of which the lowest is held. Water was split on it, at places that were sought with the learned potential PET-MAD and ranked in r²SCAN+rVV10. Its back has the same ending, which is held too. The cell has r²SCAN+rVV10's own lattice constants. Every OH bridges two Zr, whereas half of those on the like face of HfO₂ are terminal, so the two differ in their sites as well as their cation. For this record DFT relaxed all but the 45 held atoms of the slab's 126 (Zr₃₆H₁₂O₇₈), in a periodic cell of 11.97 by 12.18 Å at 114° (1.33 nm²) that is 27.5 Å high. Any DFT that went into making the slab beforehand, as for its lattice constants, was done in our DFT code, another plane-wave PAW code.", "dft": "Plane-wave PAW DFT in VASP 6.6.1, with a cutoff of 500 eV, the Γ point alone, Gaussian smearing of 0.01 eV and a dipole correction. Each gas is one molecule in a box, at the same cutoff. The PAW datasets are VASP's C_GW_new, H_GW, N_GW_new, O_GW_new, Si and Zr_sv_GW, whose projectors are applied in real space on slabs. Structures were converged on r²SCAN+rVV10's own forces, to 0.03 eV/Å unless a doubt says otherwise, by our optimiser, in which a learned potential only chooses the next point. Each energy is then a single point from a fresh start, with its total moment held at a whole number. Where a closed shell on a slab had orbitals that polarise easily, or a narrow gap, a start with opposed moments was tried too, and a triplet if that won, if the gap was narrow or, in r²SCAN+rVV10, if one atom had filled and empty levels close together. A molecule with a small gap was tried at other total moments. Other methods began from r²SCAN+rVV10's moments, and on a slab kept an open shell's total. The lowest state is given, and that search can miss a lower one. The values in HSE06-D3(BJ), rev-vdW-DF2 and RPBE are such single points on r²SCAN+rVV10's structures, and not those methods' own minima or saddles. RPBE has no dispersion term, so can put a state that dispersion binds, as it does a large adsorbed molecule, far too high. Short launches in RPBE start each run, seed its spins, and print the charges of r²SCAN+rVV10's orbitals, which they then hold still. Their energies and forces, of which VASP can warn, aren't used.", "search": "Paths were searched with the potential PET-MAD (PET-MAD-S 1.6, learned from r²SCAN without spin), with D3(BJ) added. From 6 choices of reacting atoms it relaxed 224 poses with the bonds half made, tried to climb from 32 of them to saddles, and drove the bonds from 20 other starts, and found 41 paths, repeats included. The choices were of these sorts: at an OH bonded to two Zr, with that group's own hydrogen; at an O atom bonded to three Zr, with the proton of a neighbour, an OH bonded to two Zr. A second learned potential made 177 further searches for saddles and relaxed 200 poses of the adsorbed gas. The path that is given began as the second potential's proposal. One of the lowest paths was then tried in DFT. Each saddle has a negative curvature in DFT, and was followed down on both sides. A lower path, or another reaction altogether, may exist. Any barrier between the gas and the path's start wasn't searched for in DFT.", "zero_point_terms": "They are harmonic, from the vibrations of 13 atoms at and around the reacting bonds, with all the others held. Each is for r²SCAN+rVV10's own states, and needn't suit a method whose value is between others. None is given for a value whose free molecule isn't wholly among those atoms. DFT's are from central differences of 0.03 Å, which soften the turning of an X–H, so that a free H₂'s or HF's reads up to about 200i cm⁻¹. "}, "known_errors": ["This sort of step missed our check against measurements. Against 4 measured apparent activation energies, of silanes with silica's OH and of water with Al–CH₃, with zero-point terms added, r²SCAN+rVV10 was off by 0.27 eV on average (31% of their mean size), and too low in 2. On the same structures the error was 0.26 eV (30%) in HSE06-D3(BJ), 0.28 eV (33%) in rev-vdW-DF2, 0.48 eV (56%) in RPBE. Of 5 differences over 0.3 eV between those cases, r²SCAN+rVV10 had the right sign in 3, and was off by 0.45 eV (55%) on average. One reference was measured in supercritical CO₂, and one is our slope through two measured rates. No barrier of a metal precursor, or on a nitride, was checked. As a rough test of energies, one molecule's ligand exchanges in r²SCAN+rVV10 released this share of a whole cycle's measured heat, which includes the film's condensation: 72% for Al₂O₃. These checks, and any counts of repeated searches, are from calculations in our DFT code, another code. On our DFT code's structures for 81 cases, VASP's barriers and energies differed from that code's by a mean 0.016 eV in r²SCAN+rVV10 (1.4% of their mean size), by 0.009 eV or less in HSE06-D3(BJ) and RPBE (under 1%), and by 0.031 eV in rev-vdW-DF2 (3%). In the 38 quickest of 64 cases that were repeated whole, r²SCAN+rVV10's values differed by a median 0.013 eV (1%). But three of those searches ended with another path or site, and had values up to fourfold, or 1.5 eV, apart.", "In 97 random steps of this kind, searched with one potential, a second search with twice the tries found a path more than 0.1 eV lower, or one with no barrier, in 16, where barriers averaged 0.9 eV. Three slower ones hadn't ended, and neither search can find a mechanism that wasn't among its routes.", "In our DFT code, a finer k-mesh moved barriers and reaction energies by under 0.01 eV on average (under 1%), and by 0.17 eV at most.", "Energies are electronic ones, extrapolated to no smearing, with no zero-point, thermal or entropy terms and no spin–orbit coupling. They hold for this slab and coverage, and the slab's size wasn't varied for this case."], "doubts": ["Some of these results are doubtful; see the notes after them."], "reacting_bonds": {"site_and_mechanism": "at an OH bonded to two Zr, with that group's own hydrogen", "bonds_to_form": ["H121–N134", "Si127–O115"], "bonds_to_break": ["O115–H121"], "bonds_free_to_break_or_stay": ["Si127–N134"]}, "outcome": "One saddle was found on the path. The path's largest rise is from the path's end to the products apart.", "values": [{"quantity": "barrier", "definition": "The energy of the saddle less that of the path's start.", "eV": {"r²SCAN+rVV10": 0.09, "HSE06-D3(BJ)": 0.13, "rev-vdW-DF2": 0.05, "RPBE": 0.09}, "agreement": "The slab's 3 methods with dispersion span 0.08 eV.", "zero_point_term_to_add_eV": {"r²SCAN+rVV10": -0.1}}, {"quantity": "saddle's energy from the gas", "definition": "The energy of the saddle less that of the reactants apart. It's negative where the saddle lies below the gas's level.", "eV": {"r²SCAN+rVV10": -0.82, "HSE06-D3(BJ)": -1.1, "rev-vdW-DF2": -0.64, "RPBE": 0.97}, "agreement": "The slab's 3 methods with dispersion agree on the sign, and span 0.46 eV, or 56% of r²SCAN+rVV10's value. RPBE, without dispersion, has the opposite sign to r²SCAN+rVV10."}, {"quantity": "reverse barrier", "definition": "The energy of the saddle less that of the path's end.", "eV": {"r²SCAN+rVV10": 0.78, "HSE06-D3(BJ)": 0.79, "rev-vdW-DF2": 0.73, "RPBE": 0.9}, "agreement": "The slab's 3 methods with dispersion span 0.06 eV, or 8% of r²SCAN+rVV10's value.", "zero_point_term_to_add_eV": {"r²SCAN+rVV10": -0.16}}, {"quantity": "largest rise", "definition": "Each method's own largest rise from one state to a later one, between the reactants and the products, among the states that it calculated. In r²SCAN+rVV10 it's from the path's end to the products apart.", "eV": {"r²SCAN+rVV10": 0.83, "HSE06-D3(BJ)": 0.9, "rev-vdW-DF2": 0.8, "RPBE": 0.97}, "agreement": "The slab's 3 methods with dispersion span 0.10 eV, or 12% of r²SCAN+rVV10's value."}, {"quantity": "adsorption energy", "definition": "The energy of the path's start less that of the reactants apart. It's negative where the gas binds, before it reacts. Only places near the reacting sites were searched.", "eV": {"r²SCAN+rVV10": -0.91, "HSE06-D3(BJ)": -1.23, "rev-vdW-DF2": -0.69, "RPBE": 0.88}, "agreement": "The slab's 3 methods with dispersion agree on the sign, and span 0.54 eV, or 59% of r²SCAN+rVV10's value. RPBE, without dispersion, has the opposite sign to r²SCAN+rVV10."}, {"quantity": "reaction energy", "definition": "The energy of the products apart less that of the reactants apart. It's negative where the step releases energy. The surface after was relaxed from this path's end, and may not be in its lowest form.", "eV": {"r²SCAN+rVV10": -0.77, "HSE06-D3(BJ)": -0.99, "rev-vdW-DF2": -0.57, "RPBE": -0.16}, "agreement": "The slab's 3 methods with dispersion agree on the sign, and span 0.42 eV, or 55% of r²SCAN+rVV10's value. RPBE, without dispersion, has the same sign as r²SCAN+rVV10."}, {"quantity": "reaction energy to the lowest product found", "definition": "The same equation's energy, to the lowest product of a separate search over sites and conformers, which a learned potential proposed and DFT relaxed. No path to that product was calculated. This case's series take this value. Its route or site, before it relaxed: at an OH bonded to two Zr, with that group's own hydrogen. In it O118 is bonded to Si127 and Zr98; Si127 is bonded to H130, H128, H129 and O118.", "eV": {"r²SCAN+rVV10": -1.01, "HSE06-D3(BJ)": -1.14, "rev-vdW-DF2": -0.91, "RPBE": -0.86}, "agreement": "The slab's 3 methods with dispersion agree on the sign, and span 0.23 eV, or 23% of r²SCAN+rVV10's value. RPBE, without dispersion, has the same sign as r²SCAN+rVV10."}, {"quantity": "reaction energy before anything leaves", "definition": "The energy of the path's end less that of the reactants apart.", "eV": {"r²SCAN+rVV10": -1.6, "HSE06-D3(BJ)": -1.88, "rev-vdW-DF2": -1.37, "RPBE": 0.07}, "agreement": "The slab's 3 methods with dispersion agree on the sign, and span 0.51 eV, or 32% of r²SCAN+rVV10's value. RPBE, without dispersion, has the opposite sign to r²SCAN+rVV10."}, {"quantity": "desorption energy of what leaves", "definition": "The energy of the products apart less that of the path's end. It includes the surface's relaxation afterwards, and no barrier to it was searched for.", "eV": {"r²SCAN+rVV10": 0.83, "HSE06-D3(BJ)": 0.9, "rev-vdW-DF2": 0.8, "RPBE": -0.23}, "agreement": "The slab's 3 methods with dispersion agree on the sign, and span 0.10 eV, or 12% of r²SCAN+rVV10's value. RPBE, without dispersion, has the opposite sign to r²SCAN+rVV10."}], "rate_constants": {"about": "log₁₀ of rates in s⁻¹ over one saddle at one site, by harmonic transition-state theory. Each takes its method's energies, and r²SCAN+rVV10's quantum vibrations of the atoms that the zero-point terms cover, with those under 50 cm⁻¹ raised to that. The spread is that of the methods with dispersion. It isn't the whole error, since tunnelling, other paths, anharmonic motion and the other atoms' entropy are left out. None is given where a barrier is too low for the theory, or from a molecule that the method binds by under 3kT. They haven't been checked against measurements, and aren't rates of growth or etching.", "tables": [{"of": "Backwards from the path's end over the saddle. The molecule can desorb instead, so this doesn't rank gases by how readily they react.", "rates": [{"celsius": 100, "log10_per_second": {"r²SCAN+rVV10": 4.6, "HSE06-D3(BJ)": 4.5, "rev-vdW-DF2": 5.3, "RPBE": null}, "spread_in_decades": 0.8}, {"celsius": 200, "log10_per_second": {"r²SCAN+rVV10": 6.5, "HSE06-D3(BJ)": 6.4, "rev-vdW-DF2": 7.0, "RPBE": null}, "spread_in_decades": 0.6}, {"celsius": 300, "log10_per_second": {"r²SCAN+rVV10": 7.7, "HSE06-D3(BJ)": 7.6, "rev-vdW-DF2": 8.1, "RPBE": null}, "spread_in_decades": 0.5}, {"celsius": 400, "log10_per_second": {"r²SCAN+rVV10": 8.5, "HSE06-D3(BJ)": 8.5, "rev-vdW-DF2": 8.9, "RPBE": null}, "spread_in_decades": 0.4}]}]}, "notes": ["DFT's first path began with a bond already parted or formed, and the way there raised its top to -0.51 eV from the reactants apart in r²SCAN+rVV10. It then tried the proposed paths that start whole and whose saddles lay below that. This record gives the second path. The first's last energy is -0.77 eV.", "HSE06-D3(BJ)'s exact exchange is on VASP's coarser grid (PRECFOCK = Fast). "], "states": {"about": "All of these are r²SCAN+rVV10's, unless a key names another method. An atom's number is its place in the cell, and a bonded neighbour is any atom within about 1.3 times the sum of the covalent radii, which at a saddle can be a mere contact. Energies count from the surface before the step, with any arriving gas far away. An imaginary wavenumber is from DFT's curvature along a direction that the optimiser's model gave, so its size is roughly a lower limit. Stiff vibrations are the harmonic ones above 1300 cm⁻¹, of the atoms around the reacting bonds alone. A slab's gap and edges are those of the whole thin slab at its k-points, surface states and underside included, so they aren't the material's own. Where a molecule has no bound empty level, its LUMO is a state of its box. The dipole is the whole cell's, and is positive where its positive end is on top. Bader's charges are from VASP's smooth valence density, in basins that critic2 found, and in tests lay up to 0.23 e from those of our DFT code (about 6% of Si's, and 10% of H's). ", "in_order": [{"state": "the surface before the step", "is": "a minimum", "lengths_Å": {"O115–H121": 0.96}, "stiff_vibrations_per_cm": [3775], "bonded_neighbours_Å": {"O115": "H121 0.96, Zr92 2.22, Zr105 2.22", "H121": "O115 0.96"}, "bader_charges_e": {"O115": -1.34, "H121": 0.64}, "gap_eV": {"r²SCAN+rVV10": 4.43, "HSE06-D3(BJ)": 5.54}, "band_edges_from_the_vacuum_eV": {"r²SCAN+rVV10": {"highest_filled": -6.53, "lowest_empty": -2.1}, "HSE06-D3(BJ)": {"highest_filled": -7.23, "lowest_empty": -1.68}}, "dipole_e_Å": 0.0}, {"state": "the arriving gas", "is": "a molecule of SiC₆H₁₇N", "lengths_Å": {"Si127–N134": 1.72}, "stiff_vibrations_per_cm": [1367, 1401, 2144, 2209, 2221, 2992, 3025], "bonded_neighbours_Å": {"Si127": "H129 1.48, H130 1.48, H128 1.49, N134 1.72", "N134": "C132 1.47, C135 1.47, Si127 1.72"}, "bader_charges_e": {"Si127": 2.74, "N134": -1.56}, "homo_lumo_gap_eV": {"r²SCAN+rVV10": 4.94, "HSE06-D3(BJ)": 5.33}}, {"state": "the path's start", "is": "a minimum", "energy_eV": -0.91, "lengths_Å": {"H121–N134": 1.84, "Si127–O115": 2.7, "O115–H121": 0.99, "Si127–N134": 1.78}, "bonded_neighbours_Å": {"O115": "H121 0.99, Zr92 2.12, Zr105 2.25", "H121": "O115 0.99", "Si127": "H128 1.51, H130 1.55, H129 1.56, O110 1.77, N134 1.78", "N134": "C132 1.48, C135 1.49, Si127 1.78"}, "bader_charges_e": {"O115": -1.38, "H121": 0.65, "Si127": 2.89, "N134": -1.47, "sum over the atoms from the gas": 0.19}, "gap_eV": {"r²SCAN+rVV10": 3.37, "HSE06-D3(BJ)": 4.39}, "dipole_e_Å": 0.11, "other_bonds_since_the_reactants": "Zr97–H130, Zr105–H129 and O110–Si127 formed"}, {"state": "the saddle", "is": "a saddle", "energy_eV": -0.82, "lengths_Å": {"H121–N134": 1.36, "Si127–O115": 2.45, "O115–H121": 1.16, "Si127–N134": 1.86}, "angles_deg": {"O115–H121–N134": 154, "Si127–N134–H121": 80, "H121–O115–Si127": 59, "N134–Si127–O115": 68}, "imaginary_wavenumber_per_cm": 717, "bonded_neighbours_Å": {"O115": "H121 1.16, Zr92 2.09, Zr105 2.21", "H121": "O115 1.16", "Si127": "H128 1.49, H130 1.55, H129 1.56, O110 1.76, N134 1.86", "N134": "C132 1.49, C135 1.50, Si127 1.86"}, "bader_charges_e": {"O115": -1.33, "H121": 0.57, "Si127": 2.88, "N134": -1.4}, "gap_eV": {"r²SCAN+rVV10": 3.81, "HSE06-D3(BJ)": 4.85}, "dipole_e_Å": 0.22, "other_bonds_since_the_reactants": "Zr97–H130, Zr105–H129 and O110–Si127 formed"}, {"state": "the path's end", "is": "a minimum", "energy_eV": -1.6, "lengths_Å": {"H121–N134": 1.02, "Si127–O115": 1.77, "O115–H121": 2.08, "Si127–N134": 2.05}, "bonded_neighbours_Å": {"O115": "Si127 1.77, Zr92 2.10, Zr105 2.23", "H121": "N134 1.02", "Si127": "H128 1.51, H130 1.56, H129 1.60, O115 1.77, O110 1.81, N134 2.05, Zr105 2.79", "N134": "H121 1.02, C132 1.50, C135 1.51, Si127 2.05"}, "bader_charges_e": {"O115": -1.46, "H121": 0.47, "Si127": 2.94, "N134": -1.26}, "gap_eV": {"r²SCAN+rVV10": 4.01, "HSE06-D3(BJ)": 4.96}, "dipole_e_Å": 0.5, "other_bonds_since_the_reactants": "Zr97–H130, Zr105–H129 and O110–Si127 formed"}, {"state": "the surface after the step", "is": "a minimum", "lengths_Å": {"Si127–O115": 1.66}, "stiff_vibrations_per_cm": [1425, 1509, 1791, 2178], "bonded_neighbours_Å": {"O115": "Si127 1.66, Zr92 2.14, Zr105 2.31", "Si127": "H128 1.49, H130 1.58, H129 1.66, O115 1.66, O110 1.70, Zr105 2.78"}, "bader_charges_e": {"O115": -1.49, "Si127": 2.94}, "gap_eV": {"r²SCAN+rVV10": 4.02, "HSE06-D3(BJ)": 4.97}, "band_edges_from_the_vacuum_eV": {"r²SCAN+rVV10": {"highest_filled": -6.34, "lowest_empty": -2.32}, "HSE06-D3(BJ)": {"highest_filled": -6.89, "lowest_empty": -1.91}}, "dipole_e_Å": -0.15, "other_bonds_since_the_reactants": "Zr97–H130, Zr105–H129 and O110–Si127 formed"}, {"state": "the leaving gas", "is": "a molecule of C₆H₁₅N", "lengths_Å": {"H121–N134": 1.02}, "stiff_vibrations_per_cm": [1301, 1331, 1340, 1487, 2909, 3003, 3444], "bonded_neighbours_Å": {"H121": "N134 1.02", "N134": "H121 1.02, C135 1.46, C132 1.46"}, "bader_charges_e": {"H121": 0.39, "N134": -1.15}, "homo_lumo_gap_eV": {"r²SCAN+rVV10": 5.0, "HSE06-D3(BJ)": 5.44}}]}, "structures": {"about": "Positions in Å of the reacting groups and the atoms that hold them, with the vacuum along +z. The slab is periodic in its plane, so two bonded atoms may be printed a cell apart. The minima and saddles are r²SCAN+rVV10's.", "the path's start": "Zr92 2.19 9.19 14.03; Zr97 2.92 13.21 14.39; Zr105 -0.75 10.87 14.85; O110 0.83 12.54 14.91; O115 1.07 9.86 15.70; H121 1.40 10.11 16.60; Si127 1.07 12.39 16.66; H128 0.65 13.76 17.11; H129 -0.31 11.67 16.74; H130 2.58 12.59 16.32; C131 3.54 9.88 18.69; C132 3.07 11.28 18.34; C133 3.42 12.30 19.42; N134 1.64 11.32 17.96; C135 0.72 10.90 19.06; C136 -0.21 12.02 19.53; C137 -0.08 9.64 18.72; H138 3.05 9.48 19.59; H139 3.35 9.19 17.86; H140 4.62 9.88 18.89; H141 3.62 11.58 17.44; H142 2.90 12.09 20.36; H143 3.14 13.31 19.09; H144 4.50 12.29 19.62; H145 1.36 10.65 19.91; H146 -0.93 12.30 18.77; H147 0.36 12.91 19.80; H148 -0.77 11.69 20.41; H149 0.59 8.83 18.41; H150 -0.63 9.30 19.60; H151 -0.80 9.81 17.92", "the saddle": "Zr92 2.17 9.22 14.06; Zr97 2.92 13.20 14.38; Zr105 -0.74 10.86 14.86; O110 0.86 12.61 14.99; O115 1.08 9.93 15.69; H121 1.38 10.09 16.81; Si127 1.20 12.18 16.66; H128 1.04 13.48 17.38; H129 -0.26 11.65 16.78; H130 2.69 12.19 16.26; C131 3.44 9.34 18.78; C132 3.09 10.71 18.22; C133 3.59 11.84 19.12; N134 1.65 10.86 17.90; C135 0.73 10.58 19.05; C136 0.01 11.82 19.59; C137 -0.26 9.47 18.71; H138 3.10 9.20 19.81; H139 3.02 8.54 18.17; H140 4.53 9.22 18.78; H141 3.60 10.80 17.26; H142 3.08 11.82 20.09; H143 3.43 12.81 18.65; H144 4.66 11.73 19.30; H145 1.36 10.22 19.86; H146 -0.72 12.21 18.87; H147 0.71 12.62 19.83; H148 -0.53 11.55 20.50; H149 0.26 8.58 18.36; H150 -0.84 9.20 19.60; H151 -0.97 9.78 17.93", "the path's end": "Zr92 2.15 9.25 14.05; Zr97 2.89 13.18 14.41; Zr105 -0.77 10.87 14.85; O110 0.87 12.58 14.97; O115 1.19 10.17 15.66; H121 1.66 9.67 17.63; Si127 1.30 11.72 16.51; H128 1.29 12.97 17.36; H129 -0.25 11.48 16.81; H130 2.81 11.90 16.14; C131 3.79 9.32 19.07; C132 3.31 10.59 18.37; C133 3.72 11.86 19.09; N134 1.83 10.56 18.11; C135 0.96 10.53 19.34; C136 0.37 11.88 19.71; C137 -0.12 9.48 19.14; H138 3.45 9.26 20.11; H139 3.47 8.42 18.54; H140 4.88 9.32 19.09; H141 3.75 10.59 17.37; H142 3.32 11.89 20.11; H143 3.40 12.74 18.54; H144 4.81 11.89 19.17; H145 1.61 10.21 20.17; H146 -0.37 12.20 18.96; H147 1.12 12.66 19.79; H148 -0.14 11.78 20.67; H149 0.31 8.49 18.96; H150 -0.75 9.41 20.04; H151 -0.77 9.74 18.30"}, "notes_on_the_results": {"doubts": ["At the path's end what is to leave is still bonded to an overfull atom (Si127–N134). No sound way on from there was found, so a higher saddle may follow."]}, "run_times": ["search for the step's paths with the learned potential PET-MAD and D3(BJ) (151 atoms): 11,779 s on 16 vCPUs (AMD EPYC).", "first guesses at the step's saddles with the learned potential PET-MAD and D3(BJ) (151 atoms): 642 s on 16 vCPUs (AMD EPYC).", "searches for saddles and their ends with a learned potential, and not DFT, 3 runs (151 atoms): 38 to 168 s each on one shared H100.", "turning groups about their bonds, with no energies: 5 s on 4 vCPUs (AMD EPYC).", "relaxations with a learned potential, and not DFT, 2 runs (129 to 151 atoms): 35 to 42 s each on one shared H100.", "checks of the proposed structures with the learned potential PET-MAD and D3(BJ), 2 runs (151 atoms): 108 to 1,887 s each on 8 vCPUs (Intel Xeon).", "r²SCAN+rVV10 relaxation in VASP, with the learned potential PET-MAD choosing the steps (126 atoms): 904 s on 16 vCPUs (Intel Xeon).", "r²SCAN+rVV10 single point in VASP, after a rough start in RPBE, 19 runs (126 to 151 atoms): 346 to 2,601 s each on 32 vCPUs (AMD EPYC, Intel Xeon).", "r²SCAN+rVV10 relaxation of a molecule in VASP, with the learned potential PET-MAD choosing the steps, 4 runs (22 to 25 atoms): 188 to 618 s each on 8 vCPUs (AMD EPYC, Intel Xeon).", "r²SCAN+rVV10 single point of a molecule in VASP, after a rough start in RPBE, 4 runs (22 to 25 atoms): 160 to 354 s each on 8 vCPUs (AMD EPYC).", "r²SCAN+rVV10 search for saddles and their ends in VASP, with the learned potential PET-MAD choosing the steps, 5 runs (151 atoms): 10,270 to 22,309 s each on 32 vCPUs (AMD EPYC, Intel Xeon).", "r²SCAN+rVV10 relaxation in VASP, with the learned potential PET-MAD choosing the steps, 10 runs (129 to 151 atoms): 490 to 1,077 s each on 32 vCPUs (AMD EPYC, Intel Xeon).", "search for the lowest product with the learned potential PET-MAD and D3(BJ) (151 atoms): 550 s on 16 vCPUs (AMD EPYC).", "relaxations with the learned potential PET-MAD and D3(BJ) (129 atoms): 162 s on 16 vCPUs (AMD EPYC).", "rev-vdW-DF2 single point in VASP, after a rough start in RPBE, 12 runs (126 to 151 atoms): 280 to 1,588 s each on 16 vCPUs (AMD EPYC, Intel Xeon).", "RPBE single point in VASP, after a rough start in RPBE, 12 runs (126 to 151 atoms): 246 to 583 s each on 16 vCPUs (AMD EPYC, Intel Xeon).", "HSE06-D3(BJ) single point in VASP, after a rough start in RPBE, 12 runs (126 to 151 atoms): 991 to 3,546 s each on 32 vCPUs (AMD EPYC, Intel Xeon).", "rev-vdW-DF2 single point of a molecule in VASP, after a rough start in RPBE, 2 runs (22 to 25 atoms): 98 to 179 s each on 8 vCPUs (AMD EPYC).", "RPBE single point of a molecule in VASP, after a rough start in RPBE, 2 runs (22 to 25 atoms): 71 to 101 s each on 8 vCPUs (AMD EPYC).", "HSE06-D3(BJ) single point of a molecule in VASP, after a rough start in RPBE, 2 runs (22 to 25 atoms): 81 to 85 s each on 8 vCPUs (AMD EPYC).", "r²SCAN+rVV10 force constants by finite differences in VASP, 12 runs (126 to 151 atoms): 4,548 to 25,872 s each on 32 vCPUs (AMD EPYC, Intel Xeon).", "r²SCAN+rVV10 force constants by finite differences in VASP, 2 runs (22 to 25 atoms): 1,942 to 5,791 s each on 8 vCPUs (AMD EPYC)."]}